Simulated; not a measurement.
{"formula": "Hf6Ni2S", "space_group": "C2/m", "property": "plasma frequency and Fermi velocity", "method": {"name": "r²SCAN", "program": "The DFT code and BoltzTraP2 26.3.1", "known_error": "In our tests on 28 metals, its plasma frequencies missed the measured ones by 13% in the median and were mostly too high, most of all in the magnets Fe and FeSn, at 1.7 and 2.6 times the measured."}, "notes": ["BoltzTraP2 interpolated the bands from 896 irreducible k-points. The sums over the Fermi surface are at 300 K, without spin–orbit coupling. The plasma frequency is Drude's, unscreened. All electrons are taken to have one mean free path λ, which isn't calculated. Correlations that make electrons heavier are left out."], "values": {"plasma_frequency_eV": 2.87, "rms_fermi_velocity_1e5_m_per_s": 2.8, "resistivity_times_mean_free_path_1e-16_ohm_m2": 18.1, "lowest_plasma_frequency_eV": 2.06, "highest_plasma_frequency_eV": 3.74, "resistivity_times_mean_free_path_along_best_axis_1e-16_ohm_m2": 11.9, "resistivity_times_mean_free_path_along_worst_axis_1e-16_ohm_m2": 29.3}, "structure": {"cell": {"a": 11.166, "b": 3.367, "c": 8.957, "beta": 91.87}, "sites": [["Hf", "4i", 0.0727, 0, 0.2695], ["Hf", "4i", 0.3493, 0, 0.0779], ["Hf", "4i", 0.3611, 0, 0.4409], ["Ni", "4i", 0.245, 0, 0.7458], ["S", "2a", 0, 0, 0]], "relaxed_in": "r²SCAN", "starting_structure": "a calculated one from the Alexandria database"}, "ground_state": {"method": "r²SCAN", "program": "dft", "energy_above_hull_meV_per_atom": 51, "magnetic_order": "none"}, "notes_on_the_results": {"notes": ["The plasma frequency is 3.74 eV along b, 2.55 at 2° from the normal to the bc plane and 2.06 at 2° from c, with a root mean square of 2.87. On their own k-mesh, these sums have 0.75 states per eV and atom at the Fermi level.", "The resistivity times λ is 11.9 × 10⁻¹⁶ Ω m² along b, 21.1 at 3° from the normal to the bc plane and 29.3 at 3° from c, with a harmonic mean of 18.1."]}, "run_times": {"this_property": ["r²SCAN single point with band energies, 5 runs (9 atoms, 288 k-points): from 12 s (bands at 124 k-points) to 63 s (bands at 896 k-points) on 16 vCPUs, summing to 2.5 min.", "BoltzTraP2, band interpolation and Boltzmann transport, 3 runs (9 atoms, 8 bands): from 4 s (124 irreducible k-points) to 8 s (896 irreducible k-points) on 4 vCPUs (AMD EPYC), summing to 18 s.", "Together these used 42 vCPU-minutes."]}}